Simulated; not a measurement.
{"formula": "K2C4O2S2·2H2O", "space_group": "P2_1/c", "property": "orbital make-up of the electronic states", "method": {"name": "r²SCAN+rVV10, with Löwdin's projections of the states", "program": "our DFT code", "known_error": "In our tests on 61 crystals, our DFT code and VASP agreed within 0.05 eV on a centre and 1 point on a share nine times in ten, but another choice of orbitals often changes a share by 10 to 60% of itself, and typically moves a centre by 0.1 eV, or by 0.3 for an early metal's d and 0.7 for a metal's p."}, "notes": ["Our DFT code projects the states on free atoms' orbitals, made orthogonal by Löwdin's method, and our own script averages over energy, so counts and shares are approximate.", "A shell's centre is the mean energy of the middle 80% of its filled states, over all its element's atoms, and its marks are the means around their 10% and 90% points. Its count includes its share of the bonds, so a formally empty shell has one too.", "What a shell has below the lowest energy that is counted, as in the 2s bands of N, O and F, is left out, so its count can be short.", "Energies are from the valence-band top, and states are counted down to −12 eV, or −17 for K 3p. A shell may have gaps between its marks, so its centre is a mean and needn't be a level. Weight in a distant band can pull a mark far out, and the centre too.", "The shares of the highest filled and the lowest empty state are means over any states that are degenerate with them. Those within 0.3 eV can differ, since a flatter band nearby can outweigh that state.", "The rest of the states lies in shells that aren't named, such as most elements' outer s, or in no orbital, as between the atoms. Most metals' empty p shells aren't projected on, so their neighbours' counts and shares take in part of that weight.", "The remaining notes are on the crystal's structure and ground state.", "The gap in r²SCAN+rVV10 is typically 20 to 30% too narrow, by our tests."], "values": {"filled_shells": {"K 3p": {"electrons_per_atom": 6.0, "centre_eV": -12.51, "lower_mark_eV": -12.6, "upper_mark_eV": -12.4}, "H 1s": {"electrons_per_atom": 0.4, "centre_eV": -7.98, "lower_mark_eV": -8.7, "upper_mark_eV": -4.8}, "C 2p": {"electrons_per_atom": 2.3, "centre_eV": -5.67, "lower_mark_eV": -9.4, "upper_mark_eV": -1.6}, "O 2p": {"electrons_per_atom": 4.8, "centre_eV": -4.64, "lower_mark_eV": -8.4, "upper_mark_eV": -1.8}, "S 3p": {"electrons_per_atom": 4.4, "centre_eV": -2.31, "lower_mark_eV": -5.8, "upper_mark_eV": -0.3}}, "shares_within_0.3_eV_of_the_valence_band_top_percent": {"S 3p": 55, "O 2p": 24, "C 2p": 17, "H 1s": 1, "the rest": 4}, "shares_within_0.3_eV_of_the_conduction_band_bottom_percent": {"C 2p": 61, "S 3p": 33, "O 2p": 1, "H 1s": 1, "the rest": 5}, "shares_of_the_highest_filled_state_percent": {"S 3p": 57, "O 2p": 20, "C 2p": 18, "H 1s": 1, "the rest": 3}, "shares_of_the_lowest_empty_state_percent": {"C 2p": 62, "S 3p": 31, "O 2p": 1, "H 1s": 1, "the rest": 6}}, "structure": {"cell": {"a": 7.243, "b": 8.285, "c": 8.076, "beta": 112.66}, "sites": [["K", "4e", 0.1242, 0.1564, 0.2306], ["H", "4e", 0.1913, 0.5636, 0.0744], ["H", "4e", 0.2168, 0.7614, 0.6358], ["C", "4e", 0.3495, 0.0246, 0.9608], ["C", "4e", 0.4967, 0.0455, 0.8788], ["O", "4e", 0.1155, 0.6626, 0.0622], ["O", "4e", 0.1697, 0.056, 0.9157], ["S", "4e", 0.4953, 0.1161, 0.6847]], "relaxed_in": "r²SCAN+rVV10", "starting_structure": "a calculated one from the Materials Cloud three-dimensional crystals database, as copied in the data set Massive Atomic Diversity"}, "ground_state": {"method": "r²SCAN+rVV10", "program": "our DFT code", "energy_above_hull_meV_per_atom": 180, "magnetic_order": "none"}, "notes_on_the_results": {"notes": ["The highest energy at which K 3p holds most of the states is −12.42 eV, and the next band begins 2.50 eV above that."]}, "run_times": {"this_property": ["Our DFT code, r²SCAN+rVV10 single point with density of states (32 atoms, 48 k-points, 504-point k-mesh for the density of states): 57 s on 16 vCPUs (AMD EPYC)."]}}